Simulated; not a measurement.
{"formula": "In2VTe4", "space_group": "P-3m1", "property": "band gap and magnetic moments under pressure", "method": {"name": "r²SCAN+rVV10, from cells of slightly less and more volume with the shape and atoms relaxed, at 0 K", "program": "our DFT code", "known_error": "In our tests of r²SCAN on nine mostly stiff crystals without moments, the gap's dE/d ln V was on average 1.0 eV from the measured one and its dE/dP 7 meV per GPa, though a soft crystal's error per GPa can be many times that, and those tests say nothing of a magnet's slopes."}, "notes": ["Its molecules, chains or layers are only weakly bound to one another, so the modulus, and any slope per GPa, is rough.", "The slopes leave out spin–orbit coupling, which can change them.", "The remaining notes are on the crystal's structure and ground state.", "Without a U, the gap in r²SCAN+rVV10 of a compound with moments on an open d shell can be several times too narrow.", "r²SCAN+rVV10 can choose the wrong magnetic order, or give one to a crystal that really has none."], "caution": "Some of these results are doubtful; see the notes after them.", "values": {"gap_slope_with_pressure_meV_per_GPa": null, "gap_slope_with_log_volume_eV": null, "least_direct_gap_slope_with_log_volume_eV": null, "log_moment_slope_with_log_volume": 0.12, "hydrostatic_bulk_modulus_GPa": 28.5}, "structure": {"cell": {"a": 4.322, "c": 14.255}, "sites": [["In", "2d", "1/3", "2/3", 0.2863], ["V", "1a", 0, 0, 0], ["Te", "2d", "1/3", "2/3", 0.0948], ["Te", "2d", "1/3", "2/3", 0.6187]], "relaxed_in": "r²SCAN+rVV10", "starting_structure": "a calculated one, made by putting other elements into a structure from the Materials Project or the Crystallography Open Database and relaxing it with the learned potential PET-OMat"}, "ground_state": {"method": "r²SCAN+rVV10", "program": "our DFT code", "energy_above_hull_meV_per_atom": 0, "band_gap_eV": 0.54, "band_gap_with_spin_orbit_eV": 0.52, "magnetic_order": "antiferromagnetic", "kind_of_order_is_decided_in_this_method": false}, "repeats": [{"of": "a calculation under pressure", "report": ["Where the record gives no value, any figure that this repeat has for it isn't a value either.", "This is VASP's calculation of the response to pressure, in r²SCAN+rVV10, after the crystal was relaxed again.", "Under pressure: with 2% less and more volume (steps of 0.02 in ln V), and the shape and atoms relaxed, in the same magnetic order, the pressure changes by +0.66 and −0.48 GPa, which is a bulk modulus of 28.5 GPa.", "The r²SCAN+rVV10 gap changes by −10 meV when squeezed and by −30 meV when stretched. Those make no single slope, as the bottom of the conduction bands moves to another k-point when squeezed. The squeezed side alone gives a dE/d ln V of 0.49 eV and the stretched side −1.52, and neither counts as a result.", "The least direct gap changes by −38 meV when squeezed and by −42 meV when stretched. Those make no single slope. The squeezed side alone gives a dE/d ln V of 1.92 eV and the stretched side −2.12, and neither counts as a result.", "The integral of the spin density's size, which is 0.48 μB per atom, changes by −0.24% when squeezed and by +0.24% when stretched, so d ln m/d ln V is 0.12.", "To allow for noise, this repeat takes a kink 1.5 times as large as a first run would. It may leave a strained cell's shape less fully relaxed, and doesn't refine its search for the band edges."], "run_times": {"this_calculation": ["The learned potential PET-OMat, finite-difference Hessian to precondition DFT's relaxation, 4 runs (14 atoms): 9 to 11 s each on 4 vCPUs, summing to 42 s."]}}], "notes_on_the_results": {"notes": ["With 2% less and more volume (steps of 0.02 in ln V), and the shape and atoms relaxed, in the same magnetic order, the pressure changes by +0.64 and −0.50 GPa, which is a bulk modulus of 28.5 GPa. Each 1% of volume changes a by 0.25% and c by 0.50%.", "The r²SCAN+rVV10 gap changes by −32 meV when squeezed and by −32 meV when stretched. Those make no single slope. The squeezed side alone gives a dE/d ln V of 1.58 eV and the stretched side −1.61, and neither counts as a result.", "The least direct gap changes by −38 meV when squeezed and by −16 meV when stretched. Those make no single slope. The squeezed side alone gives a dE/d ln V of 1.88 eV and the stretched side −0.82, and neither counts as a result.", "The integral of the spin density's size, which is 0.48 μB per atom, changes by −0.24% when squeezed and by +0.23% when stretched, so d ln m/d ln V is 0.12.", "The remaining notes are on the crystal's structure and ground state.", "The magnetic order is undecided, since the lowest states are too close to rank with confidence.", "The gap depends on the order: in r²SCAN+rVV10 and on the same k-points, another state, with a net moment of 3.0 μB per formula unit, has a gap that is 0.20 eV narrower."]}, "run_times": {"this_property": ["Our DFT code, r²SCAN+rVV10 relaxation in a fixed cell, 7 runs (14 atoms, 144 k-points, spin-polarised): from 19 s to 35 s (both of those: 4 steps) on 16 vCPUs (AMD EPYC), summing to 2.8 min.", "Our DFT code, r²SCAN+rVV10 single point with band energies, 3 runs (14 atoms, 144 k-points, spin-polarised): from 12 s (bands at 23 k-points) to 15 s (bands at 22 k-points) on 16 vCPUs (AMD EPYC), summing to 42 s.", "Together these used 56 vCPU-minutes."]}}